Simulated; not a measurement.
{"formula": "Cs2TcF7", "space_group": "C2/c", "property": "refractive index and optical absorption", "method": {"name": "r²SCAN by independent particles, moved to HSE06's gap, without excitons, local fields, phonons or spin–orbit coupling", "program": "dft", "known_error": "We have no test on magnets, and in our tests on 54 other crystals with direct gaps over 1.2 eV, it missed the refractive index measured below the gap by 3% on average."}, "notes": ["In a magnet one shift for all transitions is crude, and those within an ion's own shell, which colour many such crystals, are missing.", "The onsets share the error of HSE06's gap. In our one test on a magnet of a 4d or 5d metal HSE06's gap was about 2 eV wider than the measured one, and in 44 magnetic insulators of 3d metals it missed by 0.7 eV on average.", "Coordinates of k are in the reciprocal axes of the conventional cell.", "The remaining notes are on the crystal's structure and ground state.", "r²SCAN can choose the wrong magnetic order, or give one to a crystal that really has none."], "caution": "Some of these results are doubtful; see the notes after them.", "structure": {"cell": {"a": 15.293, "b": 6.439, "c": 10.464, "beta": 134.44}, "sites": [["Cs", "8f", 0.1685, 0.0455, 0.2544], ["Tc", "4e", 0, 0.529, 0.25], ["F", "4e", 0, 0.8304, 0.25], ["F", "8f", 0.069, 0.2835, 0.4035], ["F", "8f", 0.0755, 0.3795, 0.9836], ["F", "8f", 0.1562, 0.4651, 0.8223]], "relaxed_in": "r²SCAN", "starting_structure": "a calculated one from the Alexandria database"}, "values": {"refractive_index_at_long_wavelengths": 1.6, "electronic_permittivity": 2.55, "refractive_index_at_589_nm": 1.61, "refractive_index_at_589_nm_by_polarisation": {"at 3° from a": 1.58, "along b": 1.63, "nearly perpendicular to the ab plane": 1.63}, "birefringence_at_long_wavelengths": 0.045, "birefringence_at_589_nm": 0.048, "abbe_number": 50, "onset_of_direct_absorption_at_1_per_μm_eV": 6.1, "onset_above_band_gap_eV": 2.21, "onset_of_direct_absorption_at_10_per_μm_eV": 6.5, "direct_absorption_at_589_nm_per_μm": 0, "efficiency_of_an_ideal_solar_cell_0.5_μm_thick_by_direct_absorption_percent": 0.0}, "ground_state": {"method": "r²SCAN", "program": "dft", "energy_above_hull_meV_per_atom": 0, "magnetic_order": "antiferromagnetic", "kind_of_order_is_decided_in_this_method": false}, "notes_on_the_results": {"notes": ["Every transition is moved up by 1.61 eV, which makes the least direct gap 3.90 eV, as in HSE06. That is also its band gap, to within 0.02 eV.", "The transition across r²SCAN's least direct gap, at a point near k = (1, 0.33, −0.5), is forbidden or nearly so: its Kane energy 2|p|²/m is under 0.01 eV. No transition at that point up to 3.0 eV higher has a mean Kane energy of 1 eV.", "Direct absorption that is under 1 per μm, but can still matter in a thick piece, begins at the least direct gap of 3.90 eV.", "Some polarisation reaches 1 per μm at 4.52 eV, but from 4.57 to 5.41 eV none does, and only at 6.13 eV do they all. The first polarisation lies along b and the last along b, 0° apart. In between, the strongest absorption falls back to 0.00 per μm, at 4.80 eV.", "Up to 11 eV, the mean ε₂, smoothed by 0.1 eV, has 6 peaks, of which the lowest in energy and the most prominent are 1.5 at 6.6 eV, 2.8 at 7.0 eV, 3.4 at 9.4 eV and 2.5 at 10.2 eV.", "A weaker band lies below the main absorption, and the onset at 1 per μm may be either's.", "The remaining notes are on the crystal's structure and ground state.", "The magnetic order is undecided, since the lowest states are too close to rank with confidence.", "Without a U, the gap in r²SCAN of a compound with moments on an open d shell can be several times too narrow."]}, "run_times": {"this_property": ["HSE06 single point with band energies (20 atoms, 24 k-points, bands at 5 k-points, spin-polarised): 75 s on 16 vCPUs (Intel Xeon).", "r²SCAN single point with independent-particle optics (20 atoms, 108 k-points, 54-point k-mesh for the optics, 165 bands, k·p interpolation between the k-points, spin-polarised): 40 s on 16 vCPUs (AMD EPYC).", "r²SCAN single point with independent-particle optics (20 atoms, 108 k-points, 1 k-point for the optics, 42 empty bands, spin-polarised): 39 s on 16 vCPUs (AMD EPYC).", "Together these used 41 vCPU-minutes."]}}